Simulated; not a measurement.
{"formula": "Y2Ni2Cu", "space_group": "Immm", "property": "Bader charges", "method": {"name": "r²SCAN, with Bader's analysis of the density", "program": "our DFT code", "known_error": "In our tests on over 100 crystals, our DFT code's and VASP's mean charges of an element differed by 0.01 e in the median, and by about 0.3 e at most, in perchlorates, where our DFT code's match a calculation with all the electrons."}, "notes": ["A Bader charge is not an oxidation state: in a salt it's usually smaller, and in an alloy it also counts how the atoms share the space.", "Our own script averages the atoms' charges, and gives any maximum of the density on a bond between two like atoms of a non-metal or metalloid to those atoms.", "Electrons between the atoms, as in an electride, count as an atom's unless the density has a maximum there."], "values": {"mean_charges_e": {"Y": 1.51, "Ni": -1.13, "Cu": -0.76}, "mean_basin_volumes_Å3": {"Y": 16.0, "Ni": 19.1, "Cu": 18.7}}, "structure": {"cell": {"a": 4.148, "b": 5.281, "c": 8.106}, "sites": [["Y", "4i", 0, 0, 0.2973], ["Ni", "4g", 0, 0.2673, 0], ["Cu", "2b", 0, 0.5, 0.5]], "relaxed_in": "r²SCAN", "starting_structure": "a calculated one from the Alexandria database"}, "ground_state": {"method": "r²SCAN", "program": "our DFT code", "energy_above_hull_meV_per_atom": 0, "magnetic_order": "none"}, "run_times": {"this_property": ["Our DFT code, r²SCAN single point with Bader charges (5 atoms, 1,152 k-points): 29 s on 4 vCPUs (AMD EPYC)."]}}